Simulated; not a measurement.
{"formula": "RhTi2Te4", "space_group": "C2/m", "property": "electric field gradients and quadrupole couplings", "method": {"name": "r²SCAN", "program": "dft", "known_error": "In our tests on 74 crystals, none a known magnet or with a U, 83 quadrupole couplings lay typically 10% from the measured ones, but small ones can be far off, and in four salts with nearly degenerate d orbitals Fe's Mössbauer splittings were mostly 1.6 to 3 times too large."}, "notes": ["The gradients are for atoms at rest. Vzz is the tensor's principal value of largest size. A coupling is the size of eQVzz/h, for the isotope's tabulated quadrupole moment Q (Stone, IAEA, INDC(NDS)-0833, 2021). A site's number counts its element's sites in the structure's order.", "Spin–orbit coupling is left out, which can move the gradients at and beside Te. In our tests it moved some heavy elements' by next to nothing, and Bi's in Bi₂Se₃ by over half.", "The gradients are those of the magnetic state, whose order, uneven filling of the orbitals or slight distortion can give a site a gradient or an asymmetry that the structure's symmetry forbids. Where it makes a site's atoms differ, the largest is given. An NQR line leaves out the hyperfine field of that order, which would split it."], "caution": "Some of these results are doubtful; see the notes after them.", "structure": {"cell": {"a": 14.064, "b": 3.887, "c": 6.796, "beta": 117.07}, "sites": [["Rh", "2a", 0, 0, 0], ["Ti", "4i", 0.2543, 0, 0.2862], ["Te", "4i", 0.1085, 0, 0.4469], ["Te", "4i", 0.3709, 0, 0.0306]], "relaxed_in": "r²SCAN", "starting_structure": "a calculated one from the Open Quantum Materials Database"}, "values": {"sites": {"Rh": {"Vzz_1e21_V_per_m2": 3.71, "asymmetry": 0.6}, "Ti": {"Vzz_1e21_V_per_m2": 2.1, "asymmetry": 0.25, "Vzz_axis": "along b", "isotope": "49Ti", "quadrupole_coupling_size_MHz": 12.5, "highest_NQR_line_MHz": 2.67}, "Te1": {"Vzz_1e21_V_per_m2": 14.9, "asymmetry": 0.23}, "Te2": {"Vzz_1e21_V_per_m2": -21.1, "asymmetry": 0.42}}}, "ground_state": {"method": "r²SCAN", "program": "dft", "energy_above_hull_meV_per_atom": 59, "magnetic_order": "antiferromagnetic"}, "notes_on_the_results": {"notes": ["At Rh, Te1 and Te2, a coarser mesh of k-points may change the gradient by up to a quarter, or by 0.04 × 10²¹ V/m² where it is small.", "The remaining notes are on the crystal's structure and ground state.", "Only some starts reach its moments, and DFT often gives such a metal moments that the real one lacks, so this one's may not be real."]}, "run_times": {"this_property": ["r²SCAN single point with electric field gradients, 2 runs (14 atoms, spin-polarised): 32 s (320 k-points) and 52 s (576 k-points) on 16 vCPUs (AMD EPYC)."]}}